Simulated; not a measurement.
{"formula": "AgSeS", "space_group": "P2/m", "property": "electric field gradients and quadrupole couplings", "method": {"name": "r²SCAN", "program": "dft", "known_error": "In our tests on 74 crystals, 83 quadrupole couplings of various elements lay typically 10% from the measured ones, and within 25% four times in five, though small ones can be far off."}, "notes": ["The gradients are for atoms at rest. Vzz is the tensor's principal value of largest size. A coupling is the size of eQVzz/h, for the isotope's tabulated quadrupole moment Q (Stone, IAEA, INDC(NDS)-0833, 2021). A site's number counts its element's sites in the structure's order."], "caution": "Some of these results are doubtful; see the notes after them.", "values": {"sites": {"Ag1": {"Vzz_1e21_V_per_m2": -2.25, "asymmetry": 0.02}, "Ag2": {"Vzz_1e21_V_per_m2": 1.94, "asymmetry": 0.03}, "Se": {"Vzz_1e21_V_per_m2": 37.1, "asymmetry": 0.03}, "S": {"Vzz_1e21_V_per_m2": 17.3, "asymmetry": 0.02, "Vzz_axis": "towards a neighbouring S", "isotope": "33S", "quadrupole_coupling_size_MHz": 29.1, "highest_NQR_line_MHz": 14.6}}}, "structure": {"cell": {"a": 5.354, "b": 4.086, "c": 6.726, "beta": 109.33}, "sites": [["Ag", "1a", 0, 0, 0], ["Ag", "1h", 0.5, 0.5, 0.5], ["Se", "2m", 0.1585, 0, 0.4191], ["S", "2n", 0.3589, 0.5, 0.0682]], "relaxed_in": "r²SCAN", "starting_structure": "a calculated one from the Alexandria database"}, "ground_state": {"method": "r²SCAN", "program": "dft", "energy_above_hull_meV_per_atom": 43, "magnetic_order": "none"}, "notes_on_the_results": {"notes": ["By Löwdin's projections, S's p orbital along the axis of Vzz holds 1.09 electrons, and the two across it 1.66 each on average. These counts move charge from anions to cations, so they compare only between sites with like neighbours, and to about 0.03 electron. In our tests such counts followed large changes of a gradient, but not always those of about 10%.", "At Ag1, Ag2 and Se, a coarser mesh of k-points may change the gradient by up to a quarter, or by 0.04 × 10²¹ V/m² where it is small.", "The remaining notes are on the crystal's structure and ground state.", "Another structure of this formula, one from Alexandria in space group P2/m too but with its atoms arranged differently, lies 28 meV per atom below the crystal."]}, "run_times": {"this_property": ["r²SCAN single point with electric field gradients, 2 runs (6 atoms): 19 s (1,280 k-points) and 32 s (2,688 k-points) on 16 vCPUs (Intel Xeon).", "r²SCAN single point (6 atoms, 630 k-points): 47 s on 4 vCPUs (Intel Xeon).", "Together these used 17 vCPU-minutes."]}}